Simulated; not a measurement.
{"formula": "Sr3GeO", "space_group": "Pnma", "property": "band gap", "method": {"name": "HSE06, without phonons or spin–orbit coupling, but for the values that name the coupling", "program": "dft"}, "values": {"band_gap_eV": 0.73, "gap_type": "direct", "valence_top_at": "Γ", "conduction_bottom_at": "Γ", "least_direct_gap_eV": 0.73, "band_gap_with_spin_orbit_eV": 0.7}, "structure": {"cell": {"a": 7.109, "b": 10.06, "c": 7.109}, "sites": [["Sr", "4c", 0.0073, 0.25, 0.0575], ["Sr", "8d", 0.2234, 0.0297, 0.7231], ["Ge", "4c", 0.4805, 0.25, -0.0046], ["O", "4a", 0, 0, 0]], "relaxed_in": "r²SCAN+rVV10", "starting_structure": "a measured one from the Crystallography Open Database"}, "ground_state": {"method": "r²SCAN+rVV10", "program": "dft", "energy_above_hull_meV_per_atom": 0, "band_gap_eV": 0.54, "magnetic_order": "none"}, "notes_on_the_results": {"notes": ["The gap with spin–orbit coupling is HSE06's, less the 0.03 eV that the coupling takes from the gap in r²SCAN on this structure."], "on_the_method": {"known_error": "In our tests on 27 semiconductors to which it gave under 1 eV, HSE06 missed the measured gap by 0.2 eV on average."}}, "run_times": {"this_property": ["HSE06 single point (20 atoms, 32 k-points): 99 s on 32 vCPUs (Intel Xeon).", "r²SCAN single point, 2 runs (20 atoms): 13 s (24 k-points) and 30 s (72 k-points) on 4 vCPUs (AMD EPYC).", "r²SCAN single point with band energies (20 atoms, 54 k-points, bands at 74 k-points): 43 s on 16 vCPUs (Intel Xeon).", "r²SCAN single point with band energies (20 atoms, 54 k-points, bands at 5 k-points): 26 s on 4 vCPUs (AMD EPYC).", "r²SCAN+SOC single point with band energies (20 atoms, 36 k-points, with a search for the band edges): 13 min on 16 vCPUs (AMD EPYC).", "Together these used 4.7 vCPU-hours.", "Of these, the runs added for a study of the band edges with spin–orbit coupling used 3.8 vCPU-hours."]}}